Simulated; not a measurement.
{"fragment": "SiH3", "formula": "SiH3", "covered_by": "(EtCp)*, 3 in the cell, or 1.9 a nm²", "abbreviations": {"EtCp": "ethylcyclopentadienyl, C7H9"}, "face": "NiSi(111)", "about": "Part of a network of reactions for the thermal atomic layer deposition of NiSi on itself. The slab was cut from the crystal at rev-vdW-DF2's lattice (a = 5.156, b = 3.364, c = 5.600 Å), and is 8.2 Å thick, with its lowest 57% of atoms held and Ni and Si outermost. In rev-vdW-DF2 it had the lowest surface energy, by only 1 to 3%, of 39 endings of 9 low-index faces that aren't polar, each in its smallest cell, at chemical potentials midway between those of the film's equilibria with its two neighbouring solids. In rev-vdW-DF2's tests of this slab with Cl, CO and an adatom, a finer k-mesh than the energies' moved an energy of adsorption by up to 0.01 eV (0.8%), a wider cell (where the site was the same) by 0.009 eV (0.7%), and more held layers by 0.03 eV (2.3%), where the percentages are of those energies' mean size.", "method": "Plane-wave PAW DFT in our DFT code. rev-vdW-DF2 made the structures and vibrations, from starts that learned potentials proposed, and r²SCAN+rVV10, optB88-vdW and RPBE are single points on those structures. optB88-vdW is close kin to rev-vdW-DF2, so their agreement shows little. RPBE has no dispersion, so it binds large fragments too weakly, to the slab and to each other. A star marks what is adsorbed. Energies are electronic, with no zero-point energy unless they say so. PET-MAD ran with D3 dispersion. The slab is Ni56Si64, with its lowest 68 atoms held, in a cell of 1.54 nm² by 27.5 Å, with a dipole correction. Its k-mesh is 2×2 shifted for structures and 3×3 shifted for energies, which are extrapolated from a Gaussian smearing of 0.2 eV. Each energy had a search for lower electronic states. rev-vdW-DF2's also tested for a magnet, and the other methods have spin only where it found one. In a bond or a structure the slab's atoms are marked (s) and the layer's (l), and z is from the slab's highest atom under the layer alone. Atoms count as bonded within 1.22 times the sum of their covalent radii plus 0.1 Å, and hollows of different stacking aren't told apart. Wavenumbers are with the slab held still, so by the reduced mass the stretch of a bond to one of its atoms is too low, by up to about half where that atom is much the lighter. The layer is held still too, so the stretch of a heavy atom's bond to one of its light atoms can be several times too low. The layer's copies are spectators, and whatever the equation names is added to them. Every structure has that same count, which stay whole on the slab but are arranged anew, and its energy is taken against the layer alone, as its own search arranged it, which needn't be the lowest way. What is added can squeeze the spectators into the rest of a small cell, which can cost more than on a wide face at this coverage. Only a metal atom that is added, bare or in a complex, may bond to spectators, and not if one of its ligands is their like. Any other bond to one counts as another species, and so as another step. Whether such a layer would form, or last at a process's temperature, isn't tested here.", "the_layer_alone_in_rev-vdW-DF2": {"copies_by_their_bonds": {"C to 1 Si (×3)": 3}}, "known_errors": ["Against 9 binding energies of H, O and small molecules on Ru, Rh and Ir, derived from measurements, the mean absolute error was 0.33 eV (29% of the mean size) in rev-vdW-DF2, 0.49 (43%) in r²SCAN+rVV10, 0.33 (29%) in optB88-vdW and 0.29 (25%) in RPBE. In rev-vdW-DF2, all of them were too strong. RPBE's error is mostly that of NH₃ and two alkanes, which it binds too weakly or not at all. In rev-vdW-DF2, 7 differences between them of over 0.2 eV (0.61 on average) were 25% off, and 100% had the right sign. So rev-vdW-DF2 missed our pass mark (0.2 eV and 25%, with differences under 50% off and 85% right in sign). Trends between faces are barely tested. No measured case had a halogen, a precursor or a large ligand, or was on Mo or a compound.", "That check is of clean faces. Among spectators only two values were checked, water's binding among O on Ru and CO's barrier to burning among O on Rh (with 0.44 of a layer, against the measured 0.5), and the mean absolute error was 0.18 eV (20% of the mean size) in rev-vdW-DF2, 0.33 (37%) in r²SCAN+rVV10, 0.18 (21%) in optB88-vdW and 0.27 (30%) in RPBE. These are too few for a pass.", "A lower arrangement may exist. A fragment that is no step's reactant has seldom had such a start.", "Of 161 random states and tops on covered faces, a search twice as long from another seed found one lower by over 0.1 eV for 29 (18%), by 1.12 eV at most, and only a higher one for 25. It found one for 1 of the 2 that had none.", "In 14 random cases with no spin in the narrower cells, VASP's r²SCAN+rVV10 gave the saddles' heights over their two ends within 0.008 eV of this program's on average (1.0% of their mean size), and 0.04 eV at worst."], "search": "The learned potential PET-MAD relaxed 64 starts, and then 32 changes to the lowest. Some were set aside, as it bonded to a spectator (9 starts). Another learned potential relaxed the lowest again. DFT relaxed 4 of the proposed structures.", "reaction": "SiH4(g) → SiH3* + 0.5 H2(g)", "its_energy_eV": {"covered": {"rev-vdW-DF2": -0.86, "r²SCAN+rVV10": -0.95, "optB88-vdW": -0.92, "RPBE": -0.49, "range": "0.46 eV, 57% of their mean size (0.09 eV without RPBE)", "signs": "agree"}, "clean": {"rev-vdW-DF2": -0.88, "r²SCAN+rVV10": -0.97, "optB88-vdW": -0.89, "RPBE": -0.53}}, "rise_from_the_clean_face_eV": {"rev-vdW-DF2": 0.01, "r²SCAN+rVV10": 0.02, "optB88-vdW": -0.03, "RPBE": 0.04, "range": "0.07 eV, of values near zero (0.05 eV without RPBE)", "signs": "too near zero to tell"}, "in_rev-vdW-DF2": {"bonded": "Si to 1 Si", "bonded_on_the_clean_face": "Si to 1 Si", "bonds_to_the_slab_Å": {"Si1–Si(s)": [2.35]}, "own_bonds_Å": {"Si1–H2": 1.5, "Si1–H3": 1.5, "Si1–H4": 1.5}, "bader_charge_e": -0.06, "bader_charges_e": {"Si1": 1.9, "H2": -0.66, "H3": -0.65, "H4": -0.65}, "work_function_eV": {"the_layer_alone": 3.83, "with_it": 3.98}, "wavenumbers_cm-1": "82 84 189 283 477 482 833 902 908 2108 2112 2121", "to_the_nearest_spectators_Å": ["H3–H(l) 2.48", "H4–H(l) 3.21", "Si1–H(l) 3.27"], "structure_Å": "Si1 0.00 0.00 2.36; H2 -1.44 0.11 2.77; H3 0.76 1.10 3.04; H4 0.53 -1.30 2.89; Si(s) 0.32 0.00 0.03; H(l) 1.95 3.04 2.06; H(l) 3.15 -2.95 2.05; H(l) -1.79 2.56 3.32"}, "notes": ["Some of the clean face's values are from a cell of another width."], "run_times": ["a search for a fragment's layers with the learned potential PET-MAD (200 atoms): 2,948 s on 16 vCPUs (AMD EPYC).", "anneals by molecular dynamics, and relaxations with a learned potential, and not DFT (168 atoms): 89 s on one shared H100.", "relaxations with a learned potential, and not DFT, 2 runs (168 to 172 atoms): 2 s each on one shared H100.", "rev-vdW-DF2 relaxation of a slab in our DFT code, 8 runs (168 to 172 atoms): 301 to 1,347 s each on 16 vCPUs (AMD EPYC, Intel Xeon).", "rev-vdW-DF2 single point on a slab in our DFT code, with a search for lower electronic states, 4 runs (168 to 172 atoms): 46 to 2,033 s each on 16 vCPUs (AMD EPYC, Intel Xeon).", "a search for a fragment's poses with the learned potential PET-MAD (124 atoms): 266 s on 16 vCPUs (Intel Xeon).", "a search for a fragment's poses among spectators with the learned potential PET-MAD (172 atoms): 842 s on 16 vCPUs (AMD EPYC).", "r²SCAN+rVV10 single point on a slab in our DFT code, with a search for lower electronic states, 2 runs (168 to 172 atoms): 475 to 651 s each on 16 vCPUs (AMD EPYC, Intel Xeon).", "optB88-vdW single point on a slab in our DFT code, with a search for lower electronic states, 2 runs (168 to 172 atoms): 131 to 208 s each on 16 vCPUs (AMD EPYC, Intel Xeon).", "RPBE single point on a slab in our DFT code, with a search for lower electronic states, 2 runs (168 to 172 atoms): 83 to 120 s each on 16 vCPUs (AMD EPYC).", "rev-vdW-DF2 force constants of an adsorbate by finite differences in our DFT code (172 atoms): 1,301 s on 16 vCPUs (Intel Xeon)."]}